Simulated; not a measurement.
{"material": "amorphous SiO₂/largely crystalline HfO₂ with an oxide layer of 50% Al and 50% In", "family": "dipole layers between amorphous silica and largely crystalline hafnia", "design": {"dopant": "Al", "codopant": "In", "share": 50}, "added_cations_1e14_per_cm2": {"Al": 3.63, "In": 3.63}, "method": "Learned potentials made this structure. NEP89 quenched the two films, and PET-MAD relaxed them, and then, with every mass set to 25 u, melted the middle of the stack at 5000 K, held it at 3200 K for 4.5 ps, cooled it to 1400 K in 9 ps and then to 100 K, and relaxed it. r²SCAN at 500 eV (PAW, Γ point, dipole correction) then relaxed it for up to 12 steps, towards 0.12 eV/Å. Atoms tagged 0 stayed where the potentials put them, and those tagged 2 moved as one body. The undoped stacks' and crystalline oxides' values were calculated beforehand in the DFT code, with the same PAW files. A threshold shift is the vacuum step of a blank, which is the same stack with a layer of HfO₂, less this stack's.", "check_against_measurements": "This method missed its check: for six elements, differences between mean shifts were 0.32 V off, where 0.25 was allowed and predicting no change gives 0.44. That supports a large change's direction, and not its size. The other quantities are unchecked. Measured with Al alone, in other stacks: +40 mV for each 10¹⁴/cm² (Suarez-Segovia et al., IEEE Electron Device Letters), and +0.12 V for 0.56 nm of its oxide (Zheng et al., IEEE Transactions on Electron Devices, 2022). No measured shift was compared for In.", "limits": "There is no silicon channel, gate metal or fixed charge, and the layer was put at the interface by hand. The potentials have no explicit long-range electrostatics. PET-MAD's energies favour large dipoles more than r²SCAN's do, so it probably exaggerates differences between layers. The slab's free faces can set its gap. The melt's height is fixed by an assumed volume for each oxide, which the added thickness mostly repeats.", "note": "This is one small glass. Its step scatters from glass to glass by 0.6 to 1.2 V, depending on the layer, so only the mean of many is a prediction. A state's shares are as the DFT code divides it among the atoms, and another division would give other shares.", "zero_of_the_shifts": "The blank only adds HfO₂ to HfO₂, which should shift nothing, yet its vacuum step lies 0.26 ± 0.05 V from that of the stack with no layer, for an unknown cause. So the zero of these shifts is unsure by about that much, and those from the blank were mostly more negative than the measured ones.", "threshold_shift_of_all_cells_V": {"mean": 0.037, "standard_error": 0.075, "cells": 128, "mean_from_the_stack_with_no_layer": 0.302}, "r2SCAN": {"vacuum_step_hafnia_less_silica_eV": 0.06, "slab_gap_eV": 1.855, "highest_filled_state_shares": {"O": 0.95, "Si": 0.0, "Hf": 0.05, "Al": 0.0, "In": 0.0}, "lowest_empty_state_shares": {"O": 0.5, "Si": 0.02, "Hf": 0.01, "Al": 0.01, "In": 0.45}, "threshold_shift_V": -1.553, "largest_force_left_eV_per_angstrom": 0.075, "dopants": {"Al": {"effective_coordination_number": 4.43, "oxygen_bond_angstrom": 1.819, "share_of_its_oxygens_on_Si": 0.19, "share_of_its_oxygens_on_Hf": 0.75}, "In": {"effective_coordination_number": 4.31, "oxygen_bond_angstrom": 2.12, "share_of_its_oxygens_on_Si": 0.24, "share_of_its_oxygens_on_Hf": 0.71}}, "Si_O_Si_bridges": 42, "oxygens_on_one_Si": 12, "O_O_bonds": 0}, "HSE06_on_that_structure": {"vacuum_step_hafnia_less_silica_eV": 0.005, "slab_gap_eV": 2.912}, "structure_from_the_learned_potentials": {"cell_angstrom": [10.5, 10.5, 29.0], "elements": "O Si Si O O Si Si O O Si O O Si O O O O O Si O O O O O O O O O Si O O Si O O O Si Si O O O Si O O O Si O O Si O O Si Si Si O Si O O O O Si O O Si Si Si O Si Si O O O O Hf Hf O Hf Hf O O O Hf Hf O O O O O O O O O O Hf O O O Hf Hf Hf O O O O O O Hf O Hf O O O O O O O O O Hf Hf Hf O O O Hf O O O Hf O O Hf Hf Hf O O Hf O O Hf O O Hf O Hf Al Al O O O Al Al In In O In O O O O In O O O O", "tags": "10001011111010010011000010101010111011110000100001011100011010100010011012111211221212221212222112122111222112121122222121111112121121222211112211111111111111111111", "positions_angstrom": [[10.004, 0.035, 10.128], [2.773, 7.508, 6.189], [5.548, 6.995, 6.993], [3.584, 1.217, 7.934], [2.496, 2.692, 9.538], [3.217, 6.475, 8.699], [10.494, 5.17, 10.663], [3.039, 2.902, 12.035], [3.388, 0.534, 10.716], [4.344, 1.712, 14.69], [8.378, 2.545, 9.22], [2.497, 7.604, 7.788], [3.225, 1.29, 12.171], [8.548, 8.969, 6.031], [0.393, 4.509, 6.768], [9.82, 8.072, 13.711], [6.854, 7.806, 7.505], [10.115, 5.268, 9.13], [3.647, 1.547, 9.474], [5.722, 1.697, 15.498], [9.142, 8.653, 8.601], [6.147, 5.694, 6.231], [2.276, 0.732, 5.802], [8.913, 0.657, 7.568], [1.396, 4.493, 10.98], [10.33, 0.14, 5.424], [6.922, 3.371, 17.418], [8.212, 4.478, 7.475], [8.949, 9.456, 13.822], [4.796, 1.503, 5.652], [9.316, 4.221, 11.386], [2.027, 4.667, 6.721], [2.757, 6.756, 10.222], [8.451, 9.862, 12.325], [5.106, 2.162, 9.868], [0.05, 9.358, 9.022], [5.461, 3.728, 9.703], [1.897, 0.696, 12.855], [4.54, 1.265, 13.126], [2.05, 7.793, 12.542], [6.69, 4.342, 6.932], [7.545, 0.778, 5.308], [4.416, 7.71, 6.037], [2.776, 3.269, 6.312], [8.676, 0.3, 11.04], [5.593, 3.934, 8.074], [2.401, 5.958, 5.753], [9.656, 5.201, 7.583], [9.346, 6.672, 6.972], [8.517, 1.852, 11.666], [8.824, 0.057, 6.036], [2.78, 3.761, 10.711], [1.553, 7.496, 11.073], [1.056, 8.599, 10.002], [1.202, 10.078, 6.129], [2.55, 5.073, 8.209], [4.798, 6.534, 8.353], [0.137, 6.616, 11.295], [4.19, 4.544, 10.332], [6.364, 1.635, 6.065], [6.803, 3.966, 10.629], [6.475, 1.238, 7.647], [8.204, 3.14, 10.716], [3.366, 1.736, 6.418], [7.773, 1.135, 8.63], [0.888, 9.844, 7.719], [1.895, 7.255, 18.782], [8.456, 7.984, 7.297], [6.737, 3.186, 5.82], [1.076, 1.787, 15.817], [7.472, 0.204, 9.921], [1.851, 8.677, 5.536], [6.021, 1.6, 17.456], [4.584, 2.124, 23.266], [7.339, 1.733, 19.205], [8.181, 10.368, 19.127], [1.025, 10.361, 19.068], [2.833, 0.975, 23.691], [8.668, 3.13, 15.26], [0.641, 8.309, 18.858], [2.831, 10.041, 22.163], [6.336, 10.04, 22.162], [9.783, 4.59, 20.103], [4.584, 3.376, 21.685], [9.844, 10.342, 20.166], [6.336, 8.667, 23.632], [9.834, 8.666, 23.643], [8.095, 8.628, 21.68], [4.993, 7.862, 15.884], [2.831, 6.228, 23.692], [6.274, 9.916, 20.02], [4.584, 0.652, 21.876], [9.831, 4.786, 22.168], [8.083, 5.904, 21.872], [6.335, 0.975, 23.69], [2.94, 10.123, 19.998], [4.66, 5.711, 19.31], [4.583, 7.374, 23.263], [0.901, 3.926, 19.064], [1.075, 8.628, 21.68], [8.086, 3.378, 21.683], [4.987, 9.84, 17.648], [2.179, 0.069, 17.376], [6.285, 4.666, 19.98], [1.083, 0.655, 21.874], [2.83, 4.787, 22.17], [4.582, 5.902, 21.877], [9.53, 6.954, 17.874], [8.498, 5.271, 17.963], [6.335, 3.416, 23.638], [4.113, 2.032, 18.033], [8.086, 0.655, 21.871], [9.904, 0.214, 17.799], [8.215, 8.44, 18.328], [1.082, 3.377, 21.687], [2.829, 8.667, 23.631], [6.333, 6.226, 23.69], [8.086, 2.122, 23.265], [6.333, 4.788, 22.167], [8.074, 3.695, 19.291], [4.584, 8.627, 21.68], [4.408, 5.314, 17.505], [5.621, 7.428, 18.732], [3.454, 9.202, 16.375], [8.452, 5.604, 14.296], [1.702, 1.952, 19.103], [7.685, 6.89, 16.363], [8.085, 7.374, 23.263], [0.98, 4.741, 14.271], [9.829, 3.414, 23.641], [6.696, 8.618, 16.849], [1.338, 0.197, 14.636], [1.08, 7.375, 23.264], [2.954, 4.38, 19.94], [9.83, 6.222, 23.692], [9.834, 10.036, 22.165], [9.833, 0.971, 23.692], [1.081, 5.903, 21.876], [4.606, 8.93, 19.54], [9.783, 2.957, 18.237], [3.441, 0.439, 15.226], [7.474, 4.787, 16.054], [2.833, 3.417, 23.642], [1.082, 2.121, 23.269], [2.343, 1.926, 17.251], [2.263, 4.241, 15.472], [10.23, 7.026, 16.047], [1.869, 8.855, 15.129], [7.815, 8.871, 14.874], [8.788, 7.212, 14.94], [4.54, 6.089, 15.929], [9.668, 4.078, 13.741], [9.566, 1.738, 16.498], [2.816, 7.815, 17.582], [3.627, 2.332, 20.018], [2.922, 5.895, 15.28], [5.802, 5.132, 15.233], [3.426, 2.99, 15.026], [7.357, 0.078, 17.138], [1.324, 6.99, 14.321], [0.952, 5.95, 18.478], [1.888, 3.716, 17.169], [3.099, 7.121, 19.882], [9.796, 0.176, 14.486]]}, "structure_after_r2SCAN": {"cell_angstrom": [10.5, 10.5, 29.0], "elements": "O Si Si O O Si Si O O Si O O Si O O O O O Si O O O O O O O O O Si O O Si O O O Si Si O O O Si O O O Si O O Si O O Si Si Si O Si O O O O Si O O Si Si Si O Si Si O O O O Hf Hf O Hf Hf O O O Hf Hf O O O O O O O O O O Hf O O O Hf Hf Hf O O O O O O Hf O Hf O O O O O O O O O Hf Hf Hf O O O Hf O O O Hf O O Hf Hf Hf O O Hf O O Hf O O Hf O Hf Al Al O O O Al Al In In O In O O O O In O O O O", "tags": "10001011111010010011000010101010111011110000100001011100011010100010011012111211221212221212222112122111222112121122222121111112121121222211112211111111111111111111", "positions_angstrom": [[10.011, 0.043, 10.107], [2.773, 7.508, 6.189], [5.548, 6.995, 6.993], [3.584, 1.217, 7.934], [2.512, 2.681, 9.54], [3.217, 6.475, 8.699], [10.51, 5.138, 10.657], [3.035, 2.805, 12.031], [3.387, 0.478, 10.663], [4.464, 1.486, 14.616], [8.386, 2.533, 9.216], [2.497, 7.604, 7.788], [3.248, 1.188, 12.144], [8.548, 8.969, 6.031], [0.393, 4.509, 6.768], [9.871, 7.918, 13.609], [6.854, 7.806, 7.505], [10.115, 5.268, 9.13], [3.657, 1.53, 9.471], [5.849, 1.447, 15.408], [9.142, 8.653, 8.601], [6.147, 5.694, 6.231], [2.276, 0.732, 5.802], [8.913, 0.657, 7.568], [1.417, 4.469, 10.985], [10.33, 0.14, 5.424], [7.073, 3.124, 17.315], [8.212, 4.478, 7.475], [9.008, 9.294, 13.763], [4.796, 1.503, 5.652], [9.355, 4.162, 11.359], [2.027, 4.667, 6.721], [2.762, 6.748, 10.214], [8.493, 9.786, 12.288], [5.116, 2.142, 9.864], [0.05, 9.358, 9.022], [5.468, 3.71, 9.71], [1.943, 0.565, 12.836], [4.613, 1.135, 13.019], [2.072, 7.715, 12.539], [6.69, 4.342, 6.932], [7.545, 0.778, 5.308], [4.416, 7.71, 6.037], [2.776, 3.269, 6.312], [8.682, 0.264, 11.033], [5.593, 3.934, 8.074], [2.401, 5.958, 5.753], [9.656, 5.201, 7.583], [9.346, 6.672, 6.972], [8.523, 1.816, 11.66], [8.824, 0.057, 6.036], [2.796, 3.718, 10.74], [1.552, 7.469, 11.071], [1.042, 8.581, 10.006], [1.202, 10.078, 6.129], [2.55, 5.073, 8.209], [4.798, 6.534, 8.353], [0.145, 6.586, 11.273], [4.198, 4.511, 10.359], [6.364, 1.635, 6.065], [6.816, 3.941, 10.623], [6.475, 1.238, 7.647], [8.216, 3.116, 10.717], [3.366, 1.736, 6.418], [7.773, 1.135, 8.63], [0.888, 9.844, 7.719], [2.023, 6.998, 18.687], [8.456, 7.984, 7.297], [6.737, 3.186, 5.82], [1.181, 1.57, 15.756], [7.477, 0.191, 9.911], [1.851, 8.677, 5.536], [6.146, 1.361, 17.37], [4.715, 1.822, 23.176], [7.469, 1.49, 19.111], [8.299, 10.117, 19.071], [1.14, 10.115, 18.964], [2.964, 0.673, 23.6], [8.772, 2.886, 15.172], [0.775, 8.059, 18.751], [2.962, 9.739, 22.073], [6.467, 9.738, 22.071], [9.908, 4.339, 20.009], [4.714, 3.075, 21.594], [9.978, 10.058, 20.071], [6.466, 8.365, 23.541], [9.965, 8.364, 23.552], [8.225, 8.327, 21.59], [5.124, 7.614, 15.798], [2.962, 5.926, 23.601], [6.402, 9.644, 19.93], [4.714, 0.35, 21.785], [9.962, 4.484, 22.077], [8.214, 5.603, 21.781], [6.465, 0.673, 23.599], [3.068, 9.87, 19.897], [4.781, 5.428, 19.216], [4.714, 7.072, 23.173], [1.019, 3.68, 18.974], [1.206, 8.326, 21.59], [8.217, 3.077, 21.592], [5.11, 9.596, 17.571], [2.297, -0.164, 17.251], [6.411, 4.398, 19.88], [1.213, 0.354, 21.784], [2.961, 4.486, 22.079], [4.713, 5.6, 21.786], [9.664, 6.726, 17.771], [8.616, 5.054, 17.87], [6.466, 3.114, 23.547], [4.234, 1.777, 17.93], [8.216, 0.353, 21.781], [10.022, -0.039, 17.714], [8.344, 8.197, 18.243], [1.213, 3.075, 21.597], [2.96, 8.366, 23.541], [6.464, 5.925, 23.6], [8.216, 1.82, 23.175], [6.464, 4.486, 22.076], [8.201, 3.458, 19.198], [4.715, 8.325, 21.59], [4.562, 5.054, 17.402], [5.739, 7.162, 18.649], [3.596, 8.961, 16.288], [8.607, 5.38, 14.212], [1.812, 1.698, 18.993], [7.808, 6.667, 16.26], [8.216, 7.072, 23.172], [1.117, 4.517, 14.205], [9.96, 3.112, 23.551], [6.818, 8.376, 16.795], [1.446, -0.034, 14.618], [1.211, 7.073, 23.174], [3.087, 4.103, 19.845], [9.961, 5.921, 23.602], [9.964, 9.734, 22.075], [9.964, 0.669, 23.602], [1.212, 5.601, 21.786], [4.727, 8.665, 19.453], [9.904, 2.731, 18.125], [3.577, 0.181, 15.1], [7.607, 4.559, 15.965], [2.964, 3.115, 23.552], [1.213, 1.819, 23.179], [2.461, 1.699, 17.17], [2.398, 4.017, 15.411], [10.344, 6.814, 15.924], [1.971, 8.618, 15.097], [7.885, 8.676, 14.799], [8.88, 7.013, 14.827], [4.686, 5.846, 15.836], [9.812, 3.833, 13.702], [9.652, 1.49, 16.426], [2.958, 7.588, 17.51], [3.743, 2.038, 19.929], [3.059, 5.667, 15.202], [5.943, 4.893, 15.126], [3.546, 2.754, 14.975], [7.478, -0.164, 17.064], [1.431, 6.768, 14.3], [1.08, 5.699, 18.362], [2.027, 3.49, 17.091], [3.22, 6.844, 19.788], [9.892, -0.019, 14.441]]}, "run_times": ["melt and quench of 2 cells with the learned potential PET-MAD, 64 runs (164 atoms): 1,983 to 5,738 s each on 4 vCPUs (AMD EPYC, Intel Xeon).", "r²SCAN relaxation, 128 runs (164 atoms): 97 to 1,461 s each on 16 vCPUs (AMD EPYC, Intel Xeon).", "HSE06 single point, 4 runs (164 atoms): 412 to 609 s each on 16 vCPUs (AMD EPYC)."]}